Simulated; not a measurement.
{"formula": "SrZnNi2F8", "space_group": "Cmmm", "property": "refractive index and optical absorption", "method": {"name": "r²SCAN+U by independent particles, moved to HSE06's gap, without excitons, local fields, phonons or spin–orbit coupling", "program": "dft", "known_error": "We have no test on magnets, and in our tests on 54 other crystals with direct gaps over 1.2 eV, it missed the refractive index measured below the gap by 3% on average."}, "notes": ["In a magnet one shift for all transitions is crude, and those within an ion's own shell, which colour many such crystals, are missing.", "The onsets share the error of HSE06's gap. In our tests on 44 magnetic insulators of 3d metals, HSE06 missed the measured gap, mostly an edge of absorption, by 0.7 eV on average, and was usually too wide.", "The remaining notes are on the crystal's structure and ground state.", "In our tests on five chlorides and bromides, the gap in r²SCAN with a U was up to 1.5 eV too narrow. We have tested no fluoride, whose gap may be several eV too narrow.", "r²SCAN+U can choose the wrong magnetic order, or give one to a crystal that really has none."], "structure": {"cell": {"a": 6.806, "b": 7.045, "c": 6.538}, "sites": [["Sr", "2a", 0, 0, 0], ["Zn", "2d", 0, 0, 0.5], ["Ni", "4l", 0, 0.5, 0.2647], ["F", "4i", 0, 0.332, 0], ["F", "4j", 0, 0.3057, 0.5], ["F", "8o", 0.21, 0, 0.2851]], "relaxed_in": "r²SCAN+U (U = 2.4 eV on Ni)", "starting_structure": "a calculated one from the Alexandria database"}, "values": {"refractive_index_at_long_wavelengths": 1.51, "electronic_permittivity": 2.27, "refractive_index_at_589_nm": 1.52, "refractive_index_at_589_nm_by_polarisation": {"along a": 1.51, "along b": 1.5, "along c": 1.54}, "birefringence_at_long_wavelengths": 0.033, "birefringence_at_589_nm": 0.034, "abbe_number": 72, "onset_of_direct_absorption_at_1_per_μm_eV": 6.36, "onset_above_band_gap_eV": 0.12, "onset_of_direct_absorption_at_10_per_μm_eV": 6.62, "direct_absorption_at_589_nm_per_μm": 0, "efficiency_of_an_ideal_solar_cell_0.5_μm_thick_by_direct_absorption_percent": 0.0}, "ground_state": {"method": "r²SCAN+U", "program": "dft", "energy_above_hull_meV_per_atom": 87, "magnetic_order": "antiferromagnetic"}, "notes_on_the_results": {"notes": ["Every transition is moved up by 1.16 eV, which makes the least direct gap 6.25 eV, as in HSE06. That is also its band gap, to within 0.02 eV.", "The transition across r²SCAN+U's least direct gap is forbidden or nearly so: its Kane energy 2|p|²/m is under 0.01 eV. No transition at that point up to 3.0 eV higher has a mean Kane energy of 1 eV.", "The polarisations' onsets lie close together: their spread, from where one reaches 1 per μm to where all do, is 0.07 eV.", "Up to 13 eV, the mean ε₂, smoothed by 0.1 eV, has peaks of 0.42 at 6.8 eV, 1.3 at 8.9 eV, 1.2 at 10.9 eV and 1.5 at 12.3 eV."]}, "run_times": {"this_property": ["HSE06 single point with band energies (24 atoms, 16 k-points, bands at 2 k-points, spin-polarised): 34 s on 16 vCPUs (AMD EPYC).", "r²SCAN+U single point with independent-particle optics, 2 runs (24 atoms, 128 k-points, spin-polarised): 39 s (1 k-point for the optics, 75 empty bands) and 19 min (99 empty bands, k·p interpolation between the k-points) on 16 vCPUs (AMD EPYC).", "Together these used 5.3 vCPU-hours."]}}